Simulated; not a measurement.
{"formula": "Bi4Ti3O12", "space_group": "C2/m", "property": "effective masses", "method": {"name": "r²SCAN without spin–orbit coupling or phonons, as the bare bands' conductivity masses, averaged over each edge's carriers at 300 K", "program": "The DFT code and BoltzTraP2 26.3.1", "known_error": "Without spin–orbit coupling, masses in compounds of Tl, Pb, Bi, Po or At can be far off, and in our tests on two lead chalcogenides were about four times the measured ones or more."}, "notes": ["A carrier's mass is the harmonic mean over directions.", "The distance to the next band is the least at one k-point, among the states within 0.1 eV of the edge.", "Spin–orbit coupling on its heavy atoms can change the masses markedly.", "Values are capped at 50 mₑ. A heavier mass is only rough, and the interpolation's noise can make it far too light.", "Coordinates of k are in the reciprocal axes of the conventional cell.", "The remaining notes are on the crystal's structure and ground state.", "With spin–orbit coupling a gap in r²SCAN is usually too narrow, so it needn't be nearer the real one than the gap without."], "caution": "Some of these results are doubtful; see the notes after them.", "values": {"electron_mass_mₑ": 0.69, "electron_masses_by_direction_mₑ": {"along b": 0.45, "along a": 0.48, "normal to the ab plane": "over 50"}, "electron_density_of_states_mass_mₑ": 1.1, "effective_density_of_conduction_states_at_300_K_per_cm3": 2.9e+19, "conduction_bottom_at": "Γ", "distance_to_the_next_conduction_band_eV": 0.08, "hole_mass_mₑ": 1.6, "hole_masses_by_direction_mₑ": {"along b": 1.0, "along a": 1.1, "normal to the ab plane": "over 50"}, "hole_density_of_states_mass_mₑ": 2.0, "effective_density_of_valence_states_at_300_K_per_cm3": 6.9e+19, "valence_top_at": "zone-boundary point k = (1, 0, 0)", "distance_to_the_next_valence_band_eV": 0.59}, "structure": {"cell": {"a": 5.486, "b": 5.403, "c": 16.711, "beta": 96.93}, "sites": [["Bi", "4i", 0.2517, 0, 0.5765], ["Bi", "4i", 0.3687, 0, 0.8666], ["Ti", "2a", 0, 0, 0], ["Ti", "4i", 0.116, 0, 0.257], ["O", "4e", 0.25, 0.25, 0], ["O", "4h", 0, 0.25, 0.5], ["O", "4i", 0.0231, 0, 0.1193], ["O", "4i", 0.1422, 0, 0.3635], ["O", "8j", 0.1713, 0.2401, 0.7665]], "relaxed_in": "r²SCAN", "starting_structure": "a calculated one from the Alexandria database"}, "ground_state": {"method": "r²SCAN", "program": "dft", "energy_above_hull_meV_per_atom": 30, "magnetic_order": "none"}, "notes_on_the_results": {"notes": ["Electrons, whose edge lies at Γ: 0.45 mₑ along b, 0.48 along a and over 730 normal to the ab plane, with a harmonic mean of 0.69. Their density-of-states mass, with all bands and valleys, is 1.11 mₑ. At the edge's own wavevector, the next band lies 0.15 eV higher. Among the states within 0.1 eV of the edge, that vertical distance falls to about 0.08 eV.", "Holes, whose edge lies at the zone-boundary point k = (1, 0, 0): 1.02 mₑ along b, 1.14 along a and 38000 normal to the ab plane, with a harmonic mean of 1.62. Their density-of-states mass, with all bands and valleys, is 1.97 mₑ. At the edge's own wavevector, the next band lies 0.63 eV lower. Among the states within 0.1 eV of the edge, that vertical distance falls to about 0.59 eV.", "With spin–orbit coupling the conduction bottom is at the zone-boundary point k = (0, 0, 0.5), so the electrons' masses may differ from these.", "The remaining notes are on the crystal's structure and ground state.", "The crystal lies 30 meV per atom above another structure of this formula, one from the Materials Project in space group Pc.", "Without spin–orbit coupling, a wide gap in r²SCAN of an oxide of Bi is typically within about 10% of the measured edge of absorption."]}, "run_times": {"this_property": ["r²SCAN single point with band energies, 5 runs (19 atoms, 48 k-points): from 9 s (bands at 78 k-points) to 36 s (bands at 320 k-points) on 16 vCPUs (AMD EPYC), summing to 91 s.", "BoltzTraP2, band interpolation and Boltzmann transport (19 atoms, 6 bands, 464 irreducible k-points): 6 s on 4 vCPUs (AMD EPYC).", "Together these used 25 vCPU-minutes."]}}